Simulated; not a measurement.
{"fragment": "Mo", "formula": "Mo", "covered_by": "F*, 8 in the cell, or 5.9 a nm²", "face": "Mo₃Si(110)", "about": "Part of a network of reactions for the thermal atomic layer deposition of Mo3Si on itself. The slab was cut from the crystal at rev-vdW-DF2's lattice (a = 4.891 Å), and is 6.7 Å thick, with its lowest 44% of atoms held and Si outermost. In rev-vdW-DF2 it had the lowest surface energy of 15 endings of 5 low-index faces that aren't polar, each in its smallest cell, at chemical potentials midway between those of the film's equilibria with its two neighbouring solids. In rev-vdW-DF2's tests of this slab with Cl, CO and an adatom, a finer k-mesh than the energies' moved an energy of adsorption by up to 0.008 eV (0.5%), a wider cell (where the site was the same) by 0.005 eV (0.3%), and more held layers by 0.05 eV (3.1%), where the percentages are of those energies' mean size.", "method": "Plane-wave PAW DFT in our DFT code. rev-vdW-DF2 made the structures and vibrations, from starts that learned potentials proposed, and r²SCAN+rVV10, optB88-vdW and RPBE are single points on those structures. optB88-vdW is close kin to rev-vdW-DF2, so their agreement shows little. RPBE has no dispersion, so it binds large fragments too weakly, to the slab and to each other. A star marks what is adsorbed. Energies are electronic, with no zero-point energy unless they say so. PET-MAD ran with D3 dispersion. The slab is Mo48Si24, with its lowest 32 atoms held, in a cell of 1.35 nm² by 22.5 Å, with a dipole correction. Its k-mesh is 2×2 shifted for structures and 3×3 shifted for energies, which are extrapolated from a Gaussian smearing of 0.2 eV. Each energy had a search for lower electronic states. rev-vdW-DF2's also tested for a magnet, and the other methods have spin only where it found one. In a bond or a structure the slab's atoms are marked (s) and the layer's (l), and z is from the slab's highest atom under the layer alone. Atoms count as bonded within 1.22 times the sum of their covalent radii plus 0.1 Å, and hollows of different stacking aren't told apart. Wavenumbers are with the slab held still, so by the reduced mass the stretch of a bond to one of its atoms is too low, by up to about half where that atom is much the lighter. The layer is held still too, so the stretch of a heavy atom's bond to one of its light atoms can be several times too low. The layer's copies are spectators, and whatever the equation names is added to them. Every structure has that same count, which stay whole on the slab but are arranged anew, and its energy is taken against the layer alone, as its own search arranged it, which needn't be the lowest way. What is added can squeeze the spectators into the rest of a small cell, which can cost more than on a wide face at this coverage. Only a metal atom that is added, bare or in a complex, may bond to spectators, and not if one of its ligands is their like. Any other bond to one counts as another species, and so as another step. Whether such a layer would form, or last at a process's temperature, isn't tested here.", "the_layer_alone_in_rev-vdW-DF2": {"copies_by_their_bonds": {"F to 1 Si": 8}}, "known_errors": ["Against 9 binding energies of H, O and small molecules on Ru, Rh and Ir, derived from measurements, the mean absolute error was 0.33 eV (29% of the mean size) in rev-vdW-DF2, 0.49 (43%) in r²SCAN+rVV10, 0.33 (29%) in optB88-vdW and 0.29 (25%) in RPBE. In rev-vdW-DF2, all of them were too strong. RPBE's error is mostly that of NH₃ and two alkanes, which it binds too weakly or not at all. In rev-vdW-DF2, 7 differences between them of over 0.2 eV (0.61 on average) were 25% off, and 100% had the right sign. So rev-vdW-DF2 missed our pass mark (0.2 eV and 25%, with differences under 50% off and 85% right in sign). Trends between faces are barely tested. No measured case had a halogen, a precursor or a large ligand, or was on Mo or a compound.", "That check is of clean faces. Among spectators only two values were checked, water's binding among O on Ru and CO's barrier to burning among O on Rh (with 0.44 of a layer, against the measured 0.5), and the mean absolute error was 0.18 eV (20% of the mean size) in rev-vdW-DF2, 0.33 (37%) in r²SCAN+rVV10, 0.18 (21%) in optB88-vdW and 0.27 (30%) in RPBE. These are too few for a pass.", "A lower arrangement may exist. A fragment that is no step's reactant has seldom had such a start.", "Of 161 random states and tops on covered faces, a search twice as long from another seed found one lower by over 0.1 eV for 29 (18%), by 1.12 eV at most, and only a higher one for 25. It found one for 1 of the 2 that had none.", "In 14 random cases with no spin in the narrower cells, VASP's r²SCAN+rVV10 gave the saddles' heights over their two ends within 0.008 eV of this program's on average (1.0% of their mean size), and 0.04 eV at worst."], "search": "The learned potential PET-MAD relaxed 64 starts, and then 32 changes to the lowest. Some were set aside, as a spectator rose out of contact with the slab (2 starts). Another learned potential relaxed the lowest again. DFT relaxed 5 of the proposed structures.", "reaction": "Mo(solid) → Mo*", "its_energy_eV": {"covered": {"rev-vdW-DF2": 1.33, "r²SCAN+rVV10": 1.31, "optB88-vdW": 1.32, "RPBE": 1.47, "range": "0.16 eV, 12% of their mean size (0.02 eV without RPBE)", "signs": "agree"}, "clean": {"rev-vdW-DF2": 1.19, "r²SCAN+rVV10": 1.27, "optB88-vdW": 1.19, "RPBE": 1.09}}, "rise_from_the_clean_face_eV": {"rev-vdW-DF2": 0.14, "r²SCAN+rVV10": 0.05, "optB88-vdW": 0.13, "RPBE": 0.38, "range": "0.33 eV, 189% of their mean size (0.09 eV without RPBE)", "signs": "agree"}, "in_rev-vdW-DF2": {"bonded": "Mo to 3 Mo and 3 Si; Mo to a spectator's F (×3)", "bonded_on_the_clean_face": "Mo to 3 Mo and 3 Si", "bonds_to_the_slab_Å": {"Mo1–Mo(s)": [2.25, 2.83, 2.83], "Mo1–Si(s)": [2.8, 2.81, 2.81]}, "bader_charge_e": 0.74, "work_function_eV": {"the_layer_alone": 6.62, "with_it": 5.95}, "wavenumbers_cm-1": "142 176 229", "to_the_nearest_spectators_Å": ["Mo1–F(l) 2.21", "Mo1–F(l) 2.21", "Mo1–F(l) 2.45"], "structure_Å": "Mo1 0.00 0.00 0.76; Mo(s) 0.51 -1.43 -1.63; Mo(s) -1.52 0.00 -1.63; Mo(s) 0.97 1.37 -0.73; Si(s) -1.52 2.23 -0.03; Si(s) 2.61 -0.69 -0.03; Si(s) -1.56 -2.20 0.00; F(l) -1.54 1.38 1.53; F(l) 1.82 -0.99 1.53; F(l) -1.31 -1.86 1.65"}, "run_times": ["a search for a fragment's layers with the learned potential PET-MAD (104 atoms): 5,550 s on 16 vCPUs (AMD EPYC).", "anneals by molecular dynamics, and relaxations with a learned potential, and not DFT (80 atoms): 135 s on one shared H100.", "relaxations with a learned potential, and not DFT, 2 runs (80 to 81 atoms): 1 to 2 s each on one shared H100.", "rev-vdW-DF2 relaxation of a slab in our DFT code, 9 runs (80 to 81 atoms): 57 to 273 s each on 16 vCPUs (AMD EPYC, Intel Xeon).", "rev-vdW-DF2 single point on a slab in our DFT code, with a search for lower electronic states, 3 runs (80 to 81 atoms): 29 to 406 s each on 16 vCPUs (AMD EPYC, Intel Xeon).", "a search for a fragment's poses with the learned potential PET-MAD (73 atoms): 60 s on 16 vCPUs (AMD EPYC).", "a search for a fragment's poses among spectators with the learned potential PET-MAD (81 atoms): 273 s on 16 vCPUs (AMD EPYC).", "r²SCAN+rVV10 single point on a slab in our DFT code, with a search for lower electronic states, 2 runs (80 to 81 atoms): 204 to 211 s each on 16 vCPUs (AMD EPYC).", "optB88-vdW single point on a slab in our DFT code, with a search for lower electronic states, 2 runs (80 to 81 atoms): 58 to 186 s each on 16 vCPUs (AMD EPYC, Intel Xeon).", "RPBE single point on a slab in our DFT code, with a search for lower electronic states, 2 runs (80 to 81 atoms): 33 to 60 s each on 16 vCPUs (AMD EPYC).", "rev-vdW-DF2 force constants of an adsorbate by finite differences in our DFT code (81 atoms): 289 s on 16 vCPUs (Intel Xeon)."]}